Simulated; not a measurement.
{"formula": "Mg2Pd5Te", "space_group": "Pbam", "property": "orbital make-up of the electronic states", "method": {"name": "r²SCAN, with Löwdin's projections of the states", "program": "our DFT code", "known_error": "In our tests on 61 crystals, our DFT code and VASP agreed within 0.05 eV on a centre and 1 point on a share nine times in ten, but another choice of orbitals often changes a share by 10 to 60% of itself, and typically moves a centre by 0.1 eV, or by 0.3 for an early metal's d and 0.7 for a metal's p."}, "notes": ["Our DFT code projects the states on free atoms' orbitals, made orthogonal by Löwdin's method, and our own script averages over energy, so counts and shares are approximate.", "A shell's centre is the mean energy of the middle 80% of its filled states, over all its element's atoms, and its marks are the means around their 10% and 90% points. Its count includes its share of the bonds, so a formally empty shell has one too.", "Energies are from the Fermi level, and states are counted down to −12 eV, or −17 for Te 5s and Te 5p. A shell may have gaps between its marks, so its centre is a mean and needn't be a level. Weight in a distant band can pull a mark far out, and the centre too.", "Densities of states are of both spins, and are converged to about 5%, except beside narrow peaks and in dips. Those at the Fermi level are averaged over about 0.1 eV, so beside a steep edge they take in its tail.", "The rest of the states lies in shells that aren't named, such as most elements' outer s, or in no orbital, as between the atoms. Most metals' empty p shells aren't projected on, so their neighbours' counts and shares take in part of that weight.", "These states are calculated without spin–orbit coupling, which would split Te 5p."], "values": {"filled_shells": {"Pd 4d": {"electrons_per_atom": 9.5, "centre_eV": -3.13, "lower_mark_eV": -4.8, "upper_mark_eV": -1.6}, "Te 5s": {"electrons_per_atom": 1.7, "centre_eV": -12.88, "lower_mark_eV": -13.7, "upper_mark_eV": -4.6}, "Te 5p": {"electrons_per_atom": 4.2, "centre_eV": -5.31, "lower_mark_eV": -7.1, "upper_mark_eV": -1.1}}, "states_at_the_fermi_level_per_eV_per_atom": 0.44, "mean_states_per_eV_per_atom_in_ranges_from_the_fermi_level": {"−1.5 to 0 eV": 0.44, "−0.3 to 0 eV": 0.42, "0 to 0.3 eV": 0.43, "0 to 1.5 eV": 0.32}, "shares_at_the_fermi_level_percent": {"Pd 4d": 47, "Te 5p": 15, "Te 5s": 3, "the rest": 35}, "states_at_the_fermi_level_per_eV_per_atom_of_its_element": {"Pd 4d": 0.33, "Te 5s": 0.1, "Te 5p": 0.53}}, "structure": {"cell": {"a": 5.631, "b": 11.002, "c": 4.186}, "sites": [["Mg", "4g", 0.1789, 0.1435, 0], ["Pd", "2b", 0, 0, 0.5], ["Pd", "4g", 0.208, 0.386, 0], ["Pd", "4h", 0.0625, 0.746, 0.5], ["Te", "2d", 0, 0.5, 0.5]], "relaxed_in": "r²SCAN", "starting_structure": "a calculated one from the Alexandria database"}, "ground_state": {"method": "r²SCAN", "program": "our DFT code", "energy_above_hull_meV_per_atom": 16, "magnetic_order": "none"}, "notes_on_the_results": {"notes": ["Within 1.5 eV of the Fermi level the density of states, per eV and atom and averaged over about 0.1 eV, is highest (1.04) at the lower end of that range. Within 1.5 eV of the Fermi level it is lowest (0.21) at −0.60 eV."]}, "run_times": {"this_property": ["Our DFT code, r²SCAN single point with density of states (16 atoms, 252 k-points, 1,152-point k-mesh for the density of states): 57 s on 16 vCPUs (AMD EPYC)."]}}